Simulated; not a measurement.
{"formula": "InSb2Se", "space_group": "R3m", "property": "orbital make-up of the electronic states", "method": {"name": "r²SCAN+rVV10, with Löwdin's projections of the states", "program": "our DFT code", "known_error": "In our tests on 61 crystals, our DFT code and VASP agreed within 0.05 eV on a centre and 1 point on a share nine times in ten, but another choice of orbitals often changes a share by 10 to 60% of itself, and typically moves a centre by 0.1 eV, or by 0.3 for an early metal's d and 0.7 for a metal's p."}, "notes": ["Our DFT code projects the states on free atoms' orbitals, made orthogonal by Löwdin's method, and our own script averages over energy, so counts and shares are approximate.", "A shell's centre is the mean energy of the middle 80% of its filled states, over all its element's atoms, and its marks are the means around their 10% and 90% points. Its count includes its share of the bonds, so a formally empty shell has one too.", "Energies are from the Fermi level, and states are counted down to −17 eV. A shell may have gaps between its marks, so its centre is a mean and needn't be a level. Weight in a distant band can pull a mark far out, and the centre too.", "Densities of states are of both spins, and are converged to about 5%, except beside narrow peaks and in dips. Those at the Fermi level are averaged over about 0.1 eV, so beside a steep edge they take in its tail.", "The rest of the states lies in shells that aren't named, such as most elements' outer s, or in no orbital, as between the atoms.", "These states are calculated without spin–orbit coupling, which would split In 5p, Sb 5p and Se 4p."], "structure": {"cell": {"a": 4.101, "c": 23.565}, "sites": [["In", "3a", 0, 0, 0], ["Sb", "3a", 0, 0, 0.2374], ["Sb", "3a", 0, 0, 0.5008], ["Se", "3a", 0, 0, 0.7233]], "relaxed_in": "r²SCAN+rVV10", "starting_structure": "a calculated one from the Alexandria database"}, "values": {"filled_shells": {"In 5s": {"electrons_per_atom": 1.3, "centre_eV": -4.99, "lower_mark_eV": -9.5, "upper_mark_eV": -0.5}, "In 5p": {"electrons_per_atom": 1.6, "centre_eV": null, "lower_mark_eV": null, "upper_mark_eV": -1.0}, "Sb 5s": {"electrons_per_atom": 1.7, "centre_eV": -9.08, "lower_mark_eV": -11.8, "upper_mark_eV": -3.9}, "Sb 5p": {"electrons_per_atom": 3.1, "centre_eV": -3.05, "lower_mark_eV": null, "upper_mark_eV": -0.9}, "Se 4p": {"electrons_per_atom": 4.5, "centre_eV": -3.11, "lower_mark_eV": -5.7, "upper_mark_eV": -1.3}}, "states_at_the_fermi_level_per_eV_per_atom": 0.4, "mean_states_per_eV_per_atom_in_ranges_from_the_fermi_level": {"−1.5 to 0 eV": 0.38, "−0.3 to 0 eV": 0.42, "0 to 0.3 eV": 0.32, "0 to 1.5 eV": 0.21}, "shares_at_the_fermi_level_percent": {"Sb 5p": 41, "Se 4p": 21, "In 5s": 18, "In 5p": 12, "Sb 5s": 5, "the rest": 3}, "states_at_the_fermi_level_per_eV_per_atom_of_its_element": {"In 5s": 0.28, "In 5p": 0.19, "Sb 5s": 0.039, "Sb 5p": 0.32, "Se 4p": 0.33}}, "ground_state": {"method": "r²SCAN+rVV10", "program": "our DFT code", "energy_above_hull_meV_per_atom": 80, "magnetic_order": "none"}, "notes_on_the_results": {"notes": ["Part of In 5p lies far down, among the s bands, which pull its lower mark down to −13.1 eV, and can pull its centre too, which comes out at −5.03 eV, so neither is given as a value.", "Part of Sb 5p lies far down, among the s bands, which pull its lower mark down to −7.7 eV, so that isn't given as a value.", "Within 1.5 eV of the Fermi level the density of states, per eV and atom and averaged over about 0.1 eV, is highest (0.44) at the lower end of that range. Within 1.5 eV of the Fermi level it is lowest (0.13) at +0.85 eV."]}, "run_times": {"this_property": ["Our DFT code, r²SCAN+rVV10 single point with density of states (4 atoms, 10×10×10 k-mesh, 19×19×19 k-mesh for the density of states): 29 s on 16 vCPUs (AMD EPYC)."]}}